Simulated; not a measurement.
{"formula": "Au2RuCl6", "space_group": "C2/c", "property": "Bader charges", "method": {"name": "r²SCAN+rVV10, with Bader's analysis of the density", "program": "our DFT code", "known_error": "In our tests on over 100 crystals, our DFT code's and VASP's mean charges of an element differed by 0.01 e in the median, and by about 0.3 e at most, in perchlorates, where our DFT code's match a calculation with all the electrons."}, "notes": ["Sites are numbered by element in the order of the structure's list, and are given only where an element's atoms differ by 0.05 e or more.", "A Bader charge is not an oxidation state: in a salt it's usually smaller, and in an alloy it also counts how the atoms share the space.", "Our own script averages the atoms' charges, and gives any maximum of the density on a bond between two like atoms of a non-metal or metalloid to those atoms.", "Electrons between the atoms, as in an electride, count as an atom's unless the density has a maximum there.", "The values leave out spin–orbit coupling.", "The remaining notes are on the crystal's structure and ground state.", "Without a U, r²SCAN+rVV10 can turn an insulating oxide or halide with moments into a metal.", "The magnetic orders were compared without spin–orbit coupling, which is strong on Ru, and can change which is lowest.", "r²SCAN+rVV10 can give a metal moments that are too large, or that the real one lacks, and can choose the wrong order."], "caution": "The crystal's structure or ground state is in some doubt; see the notes after the results.", "values": {"mean_charges_e": {"Au": 0.38, "Ru": 1.34, "Cl": -0.35}, "charges_of_unlike_sites_e": {"Cl1": -0.39, "Cl2": -0.37, "Cl3": -0.3}, "mean_basin_volumes_Å3": {"Au": 25.2, "Ru": 12.6, "Cl": 25.6}}, "structure": {"cell": {"a": 12.109, "b": 12.144, "c": 5.893, "beta": 89.89}, "sites": [["Au", "8f", 0.1232, 0.0018, 0.3234], ["Ru", "4e", 0, 0.4228, 0.25], ["Cl", "8f", 0.107, 0.4305, 0.5847], ["Cl", "8f", 0.1176, 0.2996, 0.0971], ["Cl", "8f", 0.1274, 0.1469, 0.5779]], "relaxed_in": "r²SCAN+rVV10", "starting_structure": "a calculated one from the Alexandria database"}, "ground_state": {"method": "r²SCAN+rVV10", "program": "our DFT code", "energy_above_hull_meV_per_atom": 45, "magnetic_order": "ferromagnetic", "kind_of_order_is_decided_in_this_method": false}, "notes_on_the_results": {"notes": ["The remaining notes are on the crystal's structure and ground state.", "The magnetic order is undecided, since the lowest states are too close to rank with confidence."]}, "run_times": {"this_property": ["Our DFT code, r²SCAN+rVV10 single point with Bader charges (18 atoms, 192 k-points, spin-polarised): 1.8 min on 16 vCPUs (Intel Xeon)."]}}